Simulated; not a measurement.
{"material": "amorphous SiO₂/largely crystalline HfO₂ with an oxide layer of 75% Ga and 25% Sc", "family": "dipole layers between amorphous silica and largely crystalline hafnia", "design": {"dopant": "Sc", "codopant": "Ga", "share": 75}, "added_cations_1e14_per_cm2": {"Ga": 5.44, "Sc": 1.81}, "method": "Learned potentials made this structure. NEP89 quenched the two films, and PET-MAD relaxed them, and then, with every mass set to 25 u, melted the middle of the stack at 5000 K, held it at 3200 K for 4.5 ps, cooled it to 1400 K in 9 ps and then to 100 K, and relaxed it. r²SCAN at 500 eV (PAW, Γ point, dipole correction) then relaxed it for up to 12 steps, towards 0.12 eV/Å. Atoms tagged 0 stayed where the potentials put them, and those tagged 2 moved as one body. The undoped stacks' and crystalline oxides' values were calculated beforehand in the DFT code, with the same PAW files. A threshold shift is the vacuum step of a blank, which is the same stack with a layer of HfO₂, less this stack's.", "check_against_measurements": "This method missed its check: for six elements, differences between mean shifts were 0.32 V off, where 0.25 was allowed and predicting no change gives 0.44. That supports a large change's direction, and not its size. The other quantities are unchecked. No measured shift was compared for Ga. Measured with Sc alone, in other stacks: −0.05 V for a whole film of its oxide, with fixed charge taken out (Adachi et al., ECS Transactions 11(4), 157, 2007).", "limits": "There is no silicon channel, gate metal or fixed charge, and the layer was put at the interface by hand. The potentials have no explicit long-range electrostatics. PET-MAD's energies favour large dipoles more than r²SCAN's do, so it probably exaggerates differences between layers. The slab's free faces can set its gap. The melt's height is fixed by an assumed volume for each oxide, which the added thickness mostly repeats.", "note": "This is one small glass. Its step scatters from glass to glass by 0.6 to 1.2 V, depending on the layer, so only the mean of many is a prediction. A state's shares are as the DFT code divides it among the atoms, and another division would give other shares.", "zero_of_the_shifts": "The blank only adds HfO₂ to HfO₂, which should shift nothing, yet its vacuum step lies 0.26 ± 0.05 V from that of the stack with no layer, for an unknown cause. So the zero of these shifts is unsure by about that much, and those from the blank were mostly more negative than the measured ones.", "threshold_shift_of_all_cells_V": {"mean": 0.043, "standard_error": 0.068, "cells": 127, "mean_from_the_stack_with_no_layer": 0.308}, "r2SCAN": {"vacuum_step_hafnia_less_silica_eV": -2.015, "slab_gap_eV": 3.535, "highest_filled_state_shares": {"O": 0.95, "Si": 0.05, "Hf": 0.0, "Ga": 0.0, "Sc": 0.0}, "lowest_empty_state_shares": {"O": 0.55, "Si": 0.02, "Hf": 0.12, "Ga": 0.23, "Sc": 0.07}, "threshold_shift_V": 0.422, "largest_force_left_eV_per_angstrom": 0.086, "dopants": {"Ga": {"effective_coordination_number": 4.14, "oxygen_bond_angstrom": 1.873, "share_of_its_oxygens_on_Si": 0.53, "share_of_its_oxygens_on_Hf": 0.53}, "Sc": {"effective_coordination_number": 5.33, "oxygen_bond_angstrom": 2.087, "share_of_its_oxygens_on_Si": 0.18, "share_of_its_oxygens_on_Hf": 0.82}}, "Si_O_Si_bridges": 41, "oxygens_on_one_Si": 14, "O_O_bonds": 0}, "structure_from_the_learned_potentials": {"cell_angstrom": [10.5, 10.5, 28.0], "elements": "O O O Si O O Si O O Si Si Si O O Si Si O Si O Si O Si Si Si O O Si O Si O O O Si Si O O Si O O Si O O Si O O O O O O O O O O Si O Si Si O O Si O O O O O O O O Si O O O O O O O Hf Hf Hf Hf Hf Hf O Hf O Hf O O O O Hf O Hf O O O Hf O O Hf O O O O O O Hf Hf O O O O Hf Hf O O O O O O O O O O Hf O O O O O Hf Hf Hf Hf O Hf O Hf O O O O O Hf Ga Sc O Ga Ga O O Ga O O O O Ga Sc O O Ga O O O", "tags": "10010000100000111011110111110010001010000100001011110011000110000111010121122221211111121222112222112211111121212121211121222121221122221212122111111111111111111111", "positions_angstrom": [[0.208, 0.598, 12.531], [1.394, 6.51, 7.27], [8.62, 4.161, 5.013], [9.624, 0.39, 13.752], [8.257, 10.079, 8.552], [5.277, 7.773, 5.485], [3.845, 8.242, 6.052], [9.301, 0.424, 6.451], [5.757, 8.774, 9.554], [4.896, 7.31, 8.763], [1.675, 0.043, 8.638], [8.517, 4.153, 8.141], [9.757, 8.275, 7.184], [2.667, 0.768, 7.601], [7.248, 9.474, 9.848], [7.064, 1.994, 10.824], [5.987, 2.282, 11.99], [6.628, 7.547, 6.338], [4.384, 6.43, 9.986], [1.621, 0.814, 11.681], [3.828, 2.34, 9.599], [0.934, 5.627, 10.296], [4.367, 3.67, 6.056], [3.124, 0.993, 14.128], [8.115, 8.502, 10.829], [9.116, 9.355, 13.828], [8.648, 4.526, 11.023], [4.554, 1.776, 14.243], [2.022, 5.938, 5.888], [6.277, 7.185, 7.905], [10.04, 0.894, 15.292], [3.202, 4.806, 5.921], [3.911, 0.792, 6.591], [8.727, 9.536, 7.102], [6.47, 2.557, 9.414], [3.847, 7.892, 7.656], [0.565, 6.881, 13.969], [3.892, 2.138, 5.633], [4.679, 3.568, 7.645], [0.535, 7.675, 7.991], [0.061, 2.708, 6.182], [8.386, 2.906, 11.164], [7.195, 4.681, 5.683], [7.486, 8.92, 6.271], [1.434, 8.998, 8.234], [0.747, 5.16, 5.171], [10.112, 1.882, 19.053], [3.81, 9.864, 5.81], [0.281, 6.833, 9.392], [7.172, 0.391, 10.687], [8.322, 1.403, 13.667], [1.831, 2.389, 11.335], [7.202, 4.192, 7.221], [10.064, 4.243, 5.832], [10.245, 4.847, 11.088], [3.638, 5.901, 11.397], [5.148, 2.332, 8.573], [7.341, 6.294, 5.622], [0.371, 0.977, 8.437], [2.803, 3.317, 10.407], [1.851, 0.024, 10.272], [2.702, 7.331, 5.298], [9.688, 4.899, 7.284], [8.979, 2.593, 8.257], [5.714, 4.137, 5.205], [2.078, 6.344, 11.244], [1.815, 4.378, 9.596], [8.22, 4.91, 9.503], [9.943, 1.676, 7.306], [3.655, 4.24, 15.093], [5.21, 1.019, 7.587], [2.816, 0.327, 12.695], [10.059, 0.908, 22.987], [4.854, 4.212, 17.312], [10.276, 9.726, 19.132], [1.31, 3.302, 20.971], [3.062, 4.719, 21.452], [1.31, 2.056, 22.559], [8.315, 7.301, 22.562], [1.624, 3.893, 15.088], [6.562, 4.72, 21.452], [8.308, 2.998, 18.9], [3.088, 10.38, 15.348], [9.879, 5.484, 17.111], [3.011, 7.238, 18.874], [3.046, 0.444, 17.6], [10.152, 3.924, 15.62], [8.321, 8.55, 20.98], [1.674, 4.453, 17.121], [1.311, 5.829, 21.172], [10.062, 9.965, 21.465], [1.313, 8.551, 20.979], [1.328, 3.04, 18.828], [6.722, 4.51, 19.236], [10.065, 8.597, 22.942], [3.061, 8.599, 22.935], [8.311, 2.054, 22.557], [3.059, 3.352, 22.927], [3.033, 4.48, 19.316], [8.623, 2.589, 15.46], [10.06, 3.35, 22.932], [4.81, 0.581, 21.168], [1.532, 9.339, 17.098], [0.425, 6.814, 18.103], [1.326, 1.554, 17.27], [7.571, 3.796, 14.166], [4.787, 8.466, 18.897], [3.327, 5.677, 17.706], [4.813, 5.833, 21.164], [5.285, 6.725, 18.042], [6.558, 3.35, 22.923], [3.324, 6.981, 15.921], [3.059, 9.967, 21.461], [6.565, 0.324, 17.567], [3.066, 6.156, 22.98], [8.445, 1.578, 17.302], [8.313, 0.577, 21.173], [8.151, 4.056, 17.093], [3.003, 1.895, 19.099], [8.145, 9.672, 16.804], [3.06, 0.911, 22.983], [7.58, 7.347, 13.924], [1.309, 0.579, 21.174], [4.808, 3.307, 20.969], [6.56, 9.968, 21.461], [6.572, 2.046, 15.622], [6.562, 6.157, 22.98], [6.416, 9.696, 19.251], [8.317, 3.302, 20.971], [8.313, 5.83, 21.168], [10.105, 0.417, 17.518], [6.591, 5.423, 17.322], [4.809, 2.057, 22.553], [4.814, 7.303, 22.559], [10.062, 6.155, 22.985], [10.062, 4.717, 21.457], [10.02, 4.421, 19.011], [1.313, 7.302, 22.563], [10.158, 6.816, 15.391], [6.564, 8.599, 22.932], [3.059, 9.722, 19.278], [4.812, 8.555, 20.976], [6.558, 0.91, 22.981], [1.257, 8.338, 18.904], [8.626, 7.99, 12.458], [4.798, 2.923, 18.969], [8.178, 6.648, 17.029], [4.838, 2.89, 15.807], [4.216, 5.966, 14.564], [7.742, 5.454, 11.985], [1.443, 5.496, 13.988], [2.42, 8.627, 15.555], [4.324, 6.387, 12.792], [3.715, 4.282, 11.358], [4.626, 1.638, 17.186], [4.811, 9.634, 17.276], [7.208, 5.545, 13.731], [8.524, 8.131, 15.552], [10.134, 7.015, 12.687], [5.957, 5.675, 15.234], [6.5, 2.161, 13.667], [1.496, 8.198, 14.109], [1.986, 2.11, 14.419], [6.57, 1.857, 18.94]]}, "structure_after_r2SCAN": {"cell_angstrom": [10.5, 10.5, 28.0], "elements": "O O O Si O O Si O O Si Si Si O O Si Si O Si O Si O Si Si Si O O Si O Si O O O Si Si O O Si O O Si O O Si O O O O O O O O O O Si O Si Si O O Si O O O O O O O O Si O O O O O O O Hf Hf Hf Hf Hf Hf O Hf O Hf O O O O Hf O Hf O O O Hf O O Hf O O O O O O Hf Hf O O O O Hf Hf O O O O O O O O O O Hf O O O O O Hf Hf Hf Hf O Hf O Hf O O O O O Hf Ga Sc O Ga Ga O O Ga O O O O Ga Sc O O Ga O O O", "tags": "10010000100000111011110111110010001010000100001011110011000110000111010121122221211111121222112222112211111121212121211121222121221122221212122111111111111111111111", "positions_angstrom": [[0.337, 0.594, 12.43], [1.394, 6.51, 7.27], [8.62, 4.161, 5.013], [9.751, 0.412, 13.624], [8.257, 10.079, 8.552], [5.277, 7.773, 5.485], [3.845, 8.242, 6.052], [9.301, 0.424, 6.451], [5.736, 8.776, 9.554], [4.896, 7.31, 8.763], [1.675, 0.043, 8.638], [8.517, 4.153, 8.141], [9.757, 8.275, 7.184], [2.667, 0.768, 7.601], [7.232, 9.484, 9.815], [7.118, 2.015, 10.738], [6.065, 2.372, 11.901], [6.628, 7.547, 6.338], [4.424, 6.363, 9.93], [1.736, 0.841, 11.606], [3.868, 2.346, 9.622], [0.985, 5.64, 10.251], [4.367, 3.67, 6.056], [3.31, 1.078, 13.964], [8.126, 8.508, 10.759], [9.244, 9.384, 13.695], [8.734, 4.526, 10.967], [4.739, 1.841, 14.107], [2.022, 5.938, 5.888], [6.277, 7.185, 7.905], [10.212, 0.946, 15.127], [3.202, 4.806, 5.921], [3.911, 0.792, 6.591], [8.727, 9.536, 7.102], [6.51, 2.573, 9.343], [3.847, 7.892, 7.656], [0.737, 6.971, 13.77], [3.892, 2.138, 5.633], [4.679, 3.568, 7.645], [0.535, 7.675, 7.991], [0.061, 2.708, 6.182], [8.456, 2.909, 11.079], [7.195, 4.681, 5.683], [7.486, 8.92, 6.271], [1.434, 8.998, 8.234], [0.747, 5.16, 5.171], [10.318, 1.973, 18.852], [3.81, 9.864, 5.81], [0.276, 6.834, 9.386], [7.162, 0.404, 10.656], [8.456, 1.424, 13.53], [1.845, 2.419, 11.266], [7.202, 4.192, 7.221], [10.064, 4.243, 5.832], [10.334, 4.808, 11.054], [3.678, 5.915, 11.339], [5.148, 2.332, 8.573], [7.341, 6.294, 5.622], [0.371, 0.977, 8.437], [2.838, 3.35, 10.378], [1.936, 0.013, 10.236], [2.702, 7.331, 5.298], [9.688, 4.899, 7.284], [8.979, 2.593, 8.257], [5.714, 4.137, 5.205], [2.13, 6.382, 11.174], [1.886, 4.413, 9.539], [8.259, 4.948, 9.482], [9.943, 1.676, 7.306], [3.828, 4.317, 14.922], [5.21, 1.019, 7.587], [2.99, 0.386, 12.552], [10.273, 1.004, 22.748], [5.055, 4.3, 17.12], [10.487, 9.805, 18.93], [1.524, 3.397, 20.732], [3.277, 4.814, 21.214], [1.524, 2.151, 22.32], [8.53, 7.396, 22.323], [1.804, 3.979, 14.87], [6.776, 4.815, 21.213], [8.509, 3.082, 18.682], [3.27, 10.46, 15.171], [10.082, 5.562, 16.896], [3.224, 7.333, 18.658], [3.226, 0.531, 17.381], [10.34, 3.999, 15.407], [8.535, 8.645, 20.741], [1.869, 4.535, 16.895], [1.526, 5.924, 20.933], [10.277, 10.06, 21.226], [1.528, 8.646, 20.74], [1.525, 3.127, 18.597], [6.936, 4.611, 19.025], [10.28, 8.692, 22.703], [3.275, 8.694, 22.696], [8.525, 2.149, 22.318], [3.274, 3.447, 22.689], [3.238, 4.566, 19.088], [8.813, 2.667, 15.288], [10.274, 3.445, 22.694], [5.025, 0.676, 20.93], [1.702, 9.416, 16.881], [0.661, 6.876, 17.879], [1.516, 1.646, 17.055], [7.726, 3.83, 14.012], [4.994, 8.571, 18.658], [3.519, 5.774, 17.494], [5.027, 5.928, 20.925], [5.484, 6.823, 17.821], [6.773, 3.445, 22.684], [3.482, 7.077, 15.733], [3.274, 10.062, 21.222], [6.756, 0.432, 17.335], [3.28, 6.251, 22.742], [8.653, 1.66, 17.118], [8.528, 0.672, 20.934], [8.345, 4.134, 16.88], [3.184, 1.974, 18.893], [8.323, 9.768, 16.607], [3.275, 1.006, 22.745], [7.726, 7.38, 13.827], [1.523, 0.674, 20.935], [5.023, 3.402, 20.73], [6.775, 10.063, 21.222], [6.756, 2.103, 15.499], [6.777, 6.252, 22.741], [6.614, 9.8, 19.024], [8.531, 3.397, 20.732], [8.528, 5.925, 20.93], [10.304, 0.5, 17.331], [6.793, 5.512, 17.141], [5.024, 2.152, 22.314], [5.028, 7.398, 22.32], [10.276, 6.25, 22.746], [10.277, 4.812, 21.218], [10.222, 4.512, 18.791], [1.527, 7.397, 22.324], [10.36, 6.904, 15.207], [6.778, 8.694, 22.694], [3.264, 9.81, 19.045], [5.026, 8.65, 20.738], [6.773, 1.005, 22.742], [1.465, 8.412, 18.676], [8.731, 8.004, 12.337], [4.973, 3.0, 18.752], [8.387, 6.722, 16.857], [5.03, 2.992, 15.629], [4.372, 6.046, 14.411], [7.863, 5.503, 11.906], [1.626, 5.594, 13.795], [2.583, 8.717, 15.33], [4.429, 6.471, 12.664], [3.715, 4.295, 11.383], [4.782, 1.736, 16.988], [5.016, 9.726, 17.038], [7.345, 5.586, 13.631], [8.697, 8.195, 15.399], [10.267, 7.078, 12.514], [6.106, 5.726, 15.088], [6.666, 2.186, 13.538], [1.669, 8.29, 13.88], [2.168, 2.184, 14.248], [6.759, 1.964, 18.706]]}, "run_times": ["melt and quench of 2 cells with the learned potential PET-MAD, 64 runs (164 atoms): 2,055 to 5,384 s each on 4 vCPUs (AMD EPYC, Intel Xeon).", "r²SCAN relaxation, 128 runs (164 atoms): 103 to 858 s each on 16 vCPUs (AMD EPYC, Intel Xeon).", "HSE06 single point, 4 runs (164 atoms): 388 to 704 s each on 16 vCPUs (AMD EPYC, Intel Xeon)."]}